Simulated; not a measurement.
{"formula": "Sc2Rh5P2", "space_group": "P4/mmm", "property": "surface energy and work function", "of": {"face": "(1 0 0)", "terminations": ["Sc2Rh2, with Rh3P2 at 2.00 Å beneath it as cut", "Rh3P2, with Sc2Rh2 at 2.00 Å beneath it as cut"]}, "method": {"name": "r²SCAN on a slab", "program": "dft", "known_error": "In our r²SCAN tests, work functions were 0.2 eV too low on average and up to 0.7 (37 faces of 16 crystals), and five elements' mean surface energies within 21% of measurement; compounds' are untested."}, "notes": ["The surface stress is rough: in our test on one face of a metal, it went from 0.8 to 1.9 N/m with the mesh and the thickness.", "The cut breaks 17.9 Rh–Rh (2.82 to 2.84 Å), 17.9 Sc–Rh (2.82 to 2.96 Å), 11.9 Sc–P (3.04 Å) and 6.0 Rh–P (2.26 Å) bonds per nm², for the two new faces together.", "The slab's two sides differ, so its energy and stress are their means, and any pair of numbers is in the order of the terminations.", "The slab is bare and stoichiometric. A learned potential (PET-OMat) chose its cut and starting positions, from which r²SCAN relaxed it, with its middle held. A reconstruction may have been missed, and no other thickness was tried."], "values": {"mean_surface_energy_J_per_m2": 2.16, "work_function_eV": [4.21, 4.99], "mean_tensile_surface_stress_averaged_over_directions_N_per_m": 2.1, "outer_atoms_move_out_from_slab_middle_A": [{"Sc": {"least": -0.26, "greatest": -0.13}, "Rh": -0.01}, {"Rh": -0.13, "P": 0.09}]}, "structure": {"cell": {"a": 3.992, "c": 8.4}, "sites": [["Sc", "1a", 0, 0, 0], ["Sc", "1b", 0, 0, 0.5], ["Rh", "1c", 0.5, 0.5, 0], ["Rh", "4i", 0, 0.5, 0.2399], ["P", "2h", 0.5, 0.5, 0.3654]], "relaxed_in": "r²SCAN", "starting_structure": "a calculated one from the Alexandria database", "slab": {"atoms": 27, "thickness_A": 12.0, "surface_cell": {"a": 3.99, "b": 8.4, "gamma": 90.0}}}, "ground_state": {"method": "r²SCAN", "program": "dft", "energy_above_hull_meV_per_atom": 17, "magnetic_order": "none"}, "run_times": {"this_property": ["The learned potential PET-OMat, first guess at the structure, which DFT may not use (9 atoms): 8 s on 4 vCPUs (Intel Xeon).", "The learned potential PET-OMat, screening and relaxations of candidate slabs, 3 runs (at most 112 atoms): from 35 s (1 face) to 2.8 min (12 faces) on 16 vCPUs, summing to 4.7 min.", "r²SCAN relaxation in a fixed cell, 5 runs (cell with vacuum): from 34 s (36 atoms, 49 k-points, 6 steps) to 1.9 min (27 atoms, 40 k-points, 6 steps) on 16 vCPUs (Intel Xeon), summing to 5.9 min.", "r²SCAN single point, 6 runs: from 13 s (18 atoms, 800 k-points) to 82 s (27 atoms, 84 k-points, cell with vacuum) on 16 vCPUs, summing to 5.3 min.", "r²SCAN single point, 3 runs (9 atoms): from 32 s (1,568 k-points) to 86 s (1,512 k-points) on 4 vCPUs (Intel Xeon), summing to 2.8 min.", "Together these used 4.5 vCPU-hours.", "These runs were for 5 cuts of its faces together."]}}